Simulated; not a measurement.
{"formula": "HgZrS2", "space_group": "P2/m", "property": "relaxed structure and formation energy", "method": {"name": "r²SCAN+rVV10", "program": "our DFT code", "known_error": "On layered crystals in our tests, it missed measured formation enthalpies by 0.08 eV per atom and volumes by 1.9% on average. Its competing phases and elements may have used any of our builds. Put on one zero, their energies agreed within 0.13 meV per atom in nine of ten, but about one magnetic run in fifty ended in another state."}, "notes": ["The values with spin–orbit coupling rest on a further run, with no atom moved. All the others leave it out. In our tests on six compounds, our DFT code and VASP differed by 0.01 eV per atom on average in the coupling's effect on the formation energy.", "The hull is built from a list of measured and predicted phases of these elements, in the same method. Most of those were relaxed by a learned potential and then loosely by DFT, which in a few left the potential's cell as it was.", "In our tests the cohesive energies of 22 transition metals missed by 0.4 eV per atom on average, and a compound carries its elements' errors in proportion.", "The states at the Fermi level are averaged over about 0.1 eV.", "A label such as Zr1 counts that element's sites, in the structure's order."], "structure": {"cell": {"a": 6.277, "b": 3.611, "c": 8.973, "beta": 100.18}, "sites": [["Hg", "2m", 0.2457, 0, 0.507], ["Zr", "1a", 0, 0, 0], ["Zr", "1e", 0.5, 0.5, 0], ["S", "2m", 0.3755, 0, 0.1667], ["S", "2n", 0.1241, 0.5, 0.8311]], "relaxed_in": "r²SCAN+rVV10", "before_relaxation": {"source": "a calculated one from the Alexandria database", "space_group": "P1", "cell": {"a": 3.659, "b": 6.331, "c": 9.886, "alpha": 100.83, "beta": 96.9, "gamma": 90}, "sites": [["Hg", "1a", 0, 0, 0], ["Hg", "1a", 0.0022, 0.5005, 0.0022], ["Zr", "1a", 0.2357, 0.7133, 0.501], ["Zr", "1a", 0.7367, 0.2136, 0.5028], ["S", "1a", 0.1864, 0.3339, 0.3485], ["S", "1a", 0.2864, 0.0912, 0.6564], ["S", "1a", 0.6861, 0.8356, 0.3474], ["S", "1a", 0.7861, 0.5928, 0.6553]]}}, "values": {"formation_energy_eV_per_atom": -1.301, "energy_above_hull_meV_per_atom": 46, "cohesive_energy_eV_per_atom": 4.52, "band_gap_eV": 0.0, "states_at_fermi_level_per_eV_per_atom": 0.22, "unenhanced_sommerfeld_coefficient_mJ_per_K2_per_mol_of_atoms": 0.51, "density_g_per_cm3": 5.9, "volume_Å3_per_atom": 25.03, "magnetic_order": "none", "formation_energy_with_spin_orbit_eV_per_atom": -1.284, "band_gap_with_spin_orbit_eV": 0.0, "states_at_fermi_level_with_spin_orbit_per_eV_per_atom": 0.22, "dimensions_of_bonding": 2, "is_polar": false, "nearest_neighbours_Å": {"Zr–S": 2.55, "Hg–Hg": 3.06}, "neighbours": {"Hg": "2 Hg at 3.06 and 3.22 Å (175° apart)", "Zr1": "6 S (2 at 2.56 and 4 at 2.57 Å) and 6 Zr (2 at 3.61 and 4 at 3.62 Å) [ZrS₆ octahedron]", "Zr2": "6 S (4 at 2.55 and 2 at 2.57 Å) and 6 Zr (2 at 3.61 and 4 at 3.62 Å) [ZrS₆ octahedron]", "S1": "3 Zr (2 at 2.55 and 1 at 2.56 Å)", "S2": "3 Zr at 2.57 Å"}, "lowest_mixture_of_other_formulas": [{"formula": "ZrS2", "space_group": "P-3m1", "share_of_atoms": 0.75, "formation_energy_eV_per_atom": -1.796, "structure_is_from": "the Materials Project"}, {"formula": "Hg", "share_of_atoms": 0.25}], "energy_above_that_mixture_meV_per_atom": 46}, "notes_on_the_results": {"notes": ["DFT reaches this structure both by itself and after a learned potential has taken the relaxation's first steps. No distortion of lower symmetry was looked for, except any that an order of spins or orbitals brings, so the crystal may be unstable against one.", "The crystal's relaxation began in space group P1 with 8 atoms in the primitive cell, and ended within 0.03 Å of the higher symmetry of space group P2/m.", "Through its 6 S, each Zr shares edges with 6 Zr. That count leaves out Hg.", "The strongest bonds, judged by their lengths, form layers and chains, and the shortest contact between those is Hg–S at 3.30 Å.", "The formation energy is relative to solid Hg, ω-Zr (lower in r²SCAN+rVV10 than its usual form) and orthorhombic S₈.", "Another structure of this formula, one from Alexandria in space group P-1, is level with the crystal, and has nearly the same volume.", "No lower state came from starting with parallel spins.", "Its electrons could fill whole bands, but these overlap the next by at least 0.99 eV."]}, "run_times": {"relaxation_and_ground_state": ["The learned potential PET-MAD, first guess at the structure, which DFT may not use (8 atoms): 15 s on 4 vCPUs (AMD EPYC).", "Our DFT code, r²SCAN+rVV10 single point, 2 runs (8 atoms, 48 k-points, spin-polarised): 34 to 35 s each on 4 vCPUs (Intel Xeon).", "Our DFT code, r²SCAN+rVV10 single point, 3 runs (8 atoms, 168 k-points, light settings): from 10 s to 20 s (spin-polarised) on 16 vCPUs (Intel Xeon), summing to 46 s.", "Our DFT code, r²SCAN+rVV10 relaxation, 5 runs (8 atoms): from 8 s (90 k-points, 3 steps) to 1.8 min (180 k-points, 13 steps) on 16 vCPUs (Intel Xeon), summing to 4.3 min.", "Our DFT code, r²SCAN+rVV10 single point with band energies (8 atoms, 240 k-points, bands at 562 k-points): 40 s on 16 vCPUs (Intel Xeon).", "Our DFT code, r²SCAN+rVV10 single point with density of states (8 atoms, 96 k-points, 768-point k-mesh for the density of states): 14 s on 16 vCPUs (Intel Xeon).", "Our DFT code, r²SCAN+rVV10+SOC single point with density of states (8 atoms, 96 k-points, 768-point k-mesh for the density of states): 74 s on 16 vCPUs (Intel Xeon).", "Together these used 2.0 vCPU-hours."]}}